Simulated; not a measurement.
{"formula": "MgZn(TeO3)2", "space_group": "C2/c", "property": "relaxed structure and formation energy", "method": {"name": "r²SCAN", "program": "our DFT code", "known_error": "On oxides and halides in our tests, it missed measured formation enthalpies by 0.07 eV per atom and volumes by 1% on average. Its competing phases and elements may have used any of our builds. Put on one zero, their energies agreed within 0.13 meV per atom in nine of ten, but about one magnetic run in fifty ended in another state."}, "notes": ["A learned potential took the relaxation's first steps, and DFT finished it. No distortion of lower symmetry was looked for, except any that an order of spins or orbitals brings, so the crystal may be unstable against one.", "The values with spin–orbit coupling rest on a further run, with no atom moved. All the others leave it out. In our tests on six compounds, our DFT code and VASP differed by 0.01 eV per atom on average in the coupling's effect on the formation energy.", "The hull is built from a list of measured and predicted phases of these elements, in the same method. Most of those were relaxed by a learned potential and then loosely by DFT, which in a few left the potential's cell as it was.", "A label such as O1 counts that element's sites, in the structure's order.", "The formation energy is relative to hcp Mg, hcp Zn, trigonal Te and O₂ molecules.", "Our list of phases has no other structure of this formula, so none was compared.", "The gap in r²SCAN is typically 20 to 30% too narrow, by our tests."], "structure": {"cell": {"a": 9.664, "b": 9.649, "c": 6.792, "beta": 114.84}, "sites": [["Mg", "4e", 0, 0.0576, 0.25], ["Zn", "4e", 0, 0.7427, 0.25], ["Te", "8f", 0.1893, 0.369, 0.2769], ["O", "8f", 0.0962, 0.1064, 0.6431], ["O", "8f", 0.1311, 0.3731, 0.9784], ["O", "8f", 0.1833, 0.1751, 0.3057]], "relaxed_in": "r²SCAN", "before_relaxation": {"source": "a calculated one from the Alexandria database", "space_group": "C2/c", "cell": {"a": 9.843, "b": 9.794, "c": 6.797, "beta": 114.65}, "sites": [["Mg", "4e", 0, 0.0594, 0.25], ["Zn", "4e", 0, 0.7437, 0.25], ["Te", "8f", 0.1903, 0.37, 0.2809], ["O", "8f", 0.0968, 0.1049, 0.6447], ["O", "8f", 0.1274, 0.3767, 0.9776], ["O", "8f", 0.1821, 0.1761, 0.3061]]}}, "values": {"formation_energy_eV_per_atom": -1.546, "energy_above_hull_meV_per_atom": 81, "cohesive_energy_eV_per_atom": 4.02, "band_gap_eV": 3.17, "gap_is_direct": false, "least_direct_gap_eV": 3.2, "density_g_per_cm3": 5.1, "volume_Å3_per_atom": 14.37, "magnetic_order": "none", "formation_energy_with_spin_orbit_eV_per_atom": -1.536, "band_gap_with_spin_orbit_eV": 3.17, "least_direct_gap_with_spin_orbit_eV": 3.19, "dimensions_of_bonding": 3, "is_polar": false, "nearest_neighbours_Å": {"Te–O": 1.86, "Zn–O": 1.9, "Mg–O": 2.0}, "neighbours": {"Mg": "6 O (2 at 2.00, 2 at 2.11 and 2 at 2.48 Å)", "Zn": "4 O (2 at 1.90 and 2 at 2.02 Å) [ZnO₄ tetrahedron, angles 88 to 118°]", "Te": "3 O (1 at 1.86, 1 at 1.88 and 1 at 1.92 Å) [TeO₃ trigonal pyramid]", "O1": "1 Te at 1.92 Å, 1 Zn at 2.02 Å and 2 Mg at 2.11 and 2.48 Å", "O2": "1 Te at 1.86 Å and 1 Zn at 1.90 Å (Te–O–Zn 132°)", "O3": "1 Te at 1.88 Å and 1 Mg at 2.00 Å"}, "shortest_distances_of_other_pairs_Å": {"Mg–Zn": 3.04, "Mg–Mg": 3.57}, "lowest_mixture_of_other_formulas": [{"formula": "Mg2Te3O8", "space_group": "C2/c", "share_of_atoms": 0.65, "formation_energy_eV_per_atom": -1.742, "structure_is_from": "the Materials Project"}, {"formula": "Zn2Te3O8", "space_group": "C2/c", "share_of_atoms": 0.217, "formation_energy_eV_per_atom": -1.279, "structure_is_from": "the Materials Project"}, {"formula": "ZnO", "space_group": "P6_3mc", "share_of_atoms": 0.133, "formation_energy_eV_per_atom": -1.636, "structure_is_from": "the Materials Project"}], "energy_above_that_mixture_meV_per_atom": 81}, "notes_on_the_results": {"notes": ["Through its 6 O, Mg shares edges with 2 Mg and 1 Zn, and corners with 2 Zn and 6 Te. Through its 4 O, Zn shares an edge with 1 Mg, and corners with 2 Mg and 4 Te. Through its 3 O, Te shares corners with 3 Mg and 2 Zn.", "No moments survive from a start with parallel spins.", "The band gap is indirect, from a point near k = (0.94, 0, −0.27) to the zone-boundary point k = (0, 1, 0). The least direct gap lies at a point near k = (0.94, 0, −0.26). Here k is in the reciprocal axes of the conventional cell."]}, "run_times": {"relaxation_and_ground_state": ["The learned potential PET-MAD, first guess at the structure, which DFT may not use (20 atoms): 14 s on 4 vCPUs (Intel Xeon).", "Our DFT code, r²SCAN single point, 2 runs (20 atoms): 9 s (24 k-points) and 18 s (36 k-points, spin-polarised) on 4 vCPUs (AMD EPYC).", "Our DFT code, r²SCAN single point (20 atoms, 147 k-points): 14 s on 16 vCPUs (AMD EPYC).", "Our DFT code, r²SCAN relaxation (20 atoms, 36 k-points, 7 steps): 8 s on 16 vCPUs (AMD EPYC).", "Our DFT code, r²SCAN single point with band energies (20 atoms, 36 k-points, bands at 89 k-points): 11 s on 16 vCPUs (AMD EPYC).", "Our DFT code, r²SCAN single point with band energies (20 atoms, 36 k-points, bands at 23 k-points): 14 s on 4 vCPUs (AMD EPYC).", "Our DFT code, r²SCAN+SOC single point with band energies (20 atoms, 24 k-points, bands at 11 k-points): 13 s on 16 vCPUs (AMD EPYC).", "Together these used 16 vCPU-minutes."]}}